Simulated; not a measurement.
{"formula": "Hf6CoBi2", "space_group": "P-62m", "property": "Raman spectrum", "method": {"name": "harmonic modes at Γ, from force constants by perturbation theory in r²SCAN", "program": "The DFT code, with our own scripts for the modes and their symmetries", "known_error": "In our tests on 8 metals, half of 23 measured Raman lines were met within 2.1%, but three were 13 to 15% off."}, "notes": ["Only a few kinds of bond are examined in naming a mode's motion, so it may also stretch others.", "The lines' areas aren't calculated.", "The k-points can move a metal's low modes far: in our tests a denser mesh raised one by half in one metal, and made a large imaginary one real in another.", "The vibrations are calculated without spin–orbit coupling, which can shift them with such heavy atoms."], "caution": "Some of these results are doubtful; see the notes after them.", "values": {"lines_allowed_by_symmetry": 10, "strongest_line_cm-1": null, "strongest_line_percent_of_area": null, "strongest_line_efficiency_1e-9_per_cm_per_sr": null, "total_efficiency_1e-9_per_cm_per_sr": null, "lines": [{"frequency_cm-1": 67, "symmetry": "E′", "kinetic_energy_and_motion": "Hf 67%, Bi 33%"}, {"frequency_cm-1": 89, "symmetry": "E″", "kinetic_energy_and_motion": "Hf 100%"}, {"frequency_cm-1": 96, "symmetry": "A1′", "kinetic_energy_and_motion": "Hf 100%"}, {"frequency_cm-1": 102, "symmetry": "E′", "kinetic_energy_and_motion": "Hf 67%, Bi 23%"}, {"frequency_cm-1": 122, "symmetry": "E″", "kinetic_energy_and_motion": "Hf 100%"}, {"frequency_cm-1": 124, "symmetry": "E′", "kinetic_energy_and_motion": "Hf 60%, Bi 40%; stretches Hf–Bi"}, {"frequency_cm-1": 153, "symmetry": "E′", "kinetic_energy_and_motion": "Hf 53%, Bi 47%; stretches Hf–Bi"}, {"frequency_cm-1": 154, "symmetry": "A1′", "kinetic_energy_and_motion": "Hf 100%"}, {"frequency_cm-1": 154, "symmetry": "E′", "kinetic_energy_and_motion": "Hf 70%, Bi 30%; stretches Hf–Bi"}, {"frequency_cm-1": 192, "symmetry": "E′", "kinetic_energy_and_motion": "Co 85%, Hf 15%"}], "optical_modes_by_where_symmetry_allows_them": {"Raman": "2A1′ + 2E″", "infrared": "3A2″", "Raman and infrared": "6E′", "neither Raman nor infrared": "A1″ + 2A2′"}}, "structure": {"cell": {"a": 7.805, "c": 3.621}, "sites": [["Hf", "3f", 0.3886, 0, 0], ["Hf", "3g", 0.7661, 0, 0.5], ["Co", "1a", 0, 0, 0], ["Bi", "2d", "1/3", "2/3", 0.5]], "relaxed_in": "r²SCAN", "starting_structure": "a calculated one from the Materials Project"}, "ground_state": {"method": "r²SCAN", "program": "dft", "energy_above_hull_meV_per_atom": 0, "magnetic_order": "none"}, "notes_on_the_results": {"notes": ["In r²SCAN the crystal has no gap, so any laser would be in resonance.", "A separate calculation of its harmonic spectrum, by frozen waves, found no imaginary mode at its own wavevectors."]}, "run_times": {"this_property": ["r²SCAN DFPT Γ-point phonons with their ground state (9 atoms, 686 k-points): 50 min on 16 vCPUs (AMD EPYC)."]}}